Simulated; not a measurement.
{"series": "the reactions of one bond (at Si168–O253, one of the stack's own Si–O bonds) in a stack of SiO₂ on the polar faces of 4H-SiC (model 3), by the reagent", "what_changes": "the reagent", "about": "These values are gathered from the members' own records, and the series may have further members that aren't given here. A pair of members is compared in the methods that have both. The methods disagree on it if two put it in opposite orders, each by more than any stated margin, and it's otherwise too close to tell if one is within that margin. Signs are counted likewise. A percentage is null where the mean size is within the margin. Agreement between methods doesn't show that they're right.", "quantities": [{"quantity": "the barrier from the start, in eV", "methods_and_checks": ["Plane-wave PAW DFT, with waves that fade out about a cutoff of 510 eV and end at 561, the one k-point (¼, ¼, ¼) and 0.01 eV of Gaussian smearing. A learned potential proposed each route, and r²SCAN and HSE06 each relaxed its ends and its elastic band, unless a member's note says otherwise. The other hybrids are single points on HSE06's path, and the other functionals on r²SCAN's. Each member has its own lowest route, so the partner atoms can differ, as well as what the series changes. A route has a start and an end. Each is this route's own local minimum, with the reactants or the products side by side, and their lowest form can lie well under it. Against 10 measured activation energies of H₂'s reaction with dangling bonds and of the H's loss, with zero-point terms, HSE06 was 0.35 eV off on average (16% of their size). That missed our marks, but beat predicting no change between like cases. The others' mean misses were: HISS 0.36 eV (17%), r²SCAN 0.39 eV (18%). At the Si and Ge of a channel, its barriers counted from H₂ in the gas were on average 0.33 eV too low (21%), and its energies to free an H atom 0.48 eV too high (18%). Some of the measured barriers count from H₂ dissolved in the oxide, which could move that first error by 0.1 eV (6%) either way. Those are all in Si, SiGe, SiC or SiO₂, and no other material's, passivant's or step's energy was checked."], "members": [{"member": "HF", "note": "The step is Si–O + HF → Si–F + H–O.", "HSE06": 0.79, "HISS": 0.81, "r²SCAN": 0.75, "r²SCAN+rVV10": 0.74, "RPBE": 0.75}, {"member": "H₂", "note": "The step is Si–O + H₂ → Si–H + H–O.", "HSE06": 2.02, "HISS": 2.19, "r²SCAN": 2.07, "r²SCAN+rVV10": 2.07, "RPBE": 1.93}, {"member": "H₂O", "note": "The step is Si–O + H₂O → Si–OH + H–O. The two functionals' paths differ, so only the values on HSE06's, whose climbed top is the lower, are given here. In HSE06 the program warned that an end may lie above its minimum, which would make the barrier from it too low. HSE06's band came to another top than r²SCAN's, with an atom over 0.7 Å away. So their barriers differ by the route as well as by the functional, and the top's vibrations aren't those of HSE06's. An H lies between its bonds at only one of HSE06's and r²SCAN's tops. So r²SCAN's zero-point terms may not suit the hybrids' barriers, and neither the hybrids' rates nor an isotope ratio is given."}, {"member": "NH₃", "note": "The step is Si–O + NH₃ → Si–NH₂ + H–O. In HSE06 and r²SCAN the step between the relaxed ends differs from its name, as Si170–N281 also breaks.", "HSE06": 2.08, "HISS": 2.23, "r²SCAN": 2.06, "r²SCAN+rVV10": 2.05, "RPBE": 1.86}]}, {"quantity": "the reverse barrier, in eV", "methods_and_checks": ["Plane-wave PAW DFT, with waves that fade out about a cutoff of 510 eV and end at 561, the one k-point (¼, ¼, ¼) and 0.01 eV of Gaussian smearing. A learned potential proposed each route, and r²SCAN and HSE06 each relaxed its ends and its elastic band, unless a member's note says otherwise. The other hybrids are single points on HSE06's path, and the other functionals on r²SCAN's. Each member has its own lowest route, so the partner atoms can differ, as well as what the series changes. A route has a start and an end. Each is this route's own local minimum, with the reactants or the products side by side, and their lowest form can lie well under it. Against 10 measured activation energies of H₂'s reaction with dangling bonds and of the H's loss, with zero-point terms, HSE06 was 0.35 eV off on average (16% of their size). That missed our marks, but beat predicting no change between like cases. The others' mean misses were: HISS 0.36 eV (17%), r²SCAN 0.39 eV (18%). At the Si and Ge of a channel, its barriers counted from H₂ in the gas were on average 0.33 eV too low (21%), and its energies to free an H atom 0.48 eV too high (18%). Some of the measured barriers count from H₂ dissolved in the oxide, which could move that first error by 0.1 eV (6%) either way. Those are all in Si, SiGe, SiC or SiO₂, and no other material's, passivant's or step's energy was checked."], "members": [{"member": "HF", "note": "The step is Si–O + HF → Si–F + H–O.", "HSE06": 1.61, "HISS": 1.67, "r²SCAN": 1.6, "r²SCAN+rVV10": 1.56}, {"member": "H₂", "note": "The step is Si–O + H₂ → Si–H + H–O.", "HSE06": 1.92, "HISS": 2.07, "r²SCAN": 1.86, "r²SCAN+rVV10": 1.83, "RPBE": 1.91}, {"member": "H₂O", "note": "The step is Si–O + H₂O → Si–OH + H–O. The two functionals' paths differ, so only the values on HSE06's, whose climbed top is the lower, are given here. In HSE06 the program warned that an end may lie above its minimum, which would make the barrier from it too low. HSE06's band came to another top than r²SCAN's, with an atom over 0.7 Å away. So their barriers differ by the route as well as by the functional, and the top's vibrations aren't those of HSE06's. An H lies between its bonds at only one of HSE06's and r²SCAN's tops. So r²SCAN's zero-point terms may not suit the hybrids' barriers, and neither the hybrids' rates nor an isotope ratio is given.", "HSE06": 1.75, "HISS": 1.88}, {"member": "NH₃", "note": "The step is Si–O + NH₃ → Si–NH₂ + H–O. In HSE06 and r²SCAN the step between the relaxed ends differs from its name, as Si170–N281 also breaks.", "HSE06": 1.07, "HISS": 1.19, "r²SCAN": 1.08, "r²SCAN+rVV10": 1.04, "RPBE": 1.12}]}, {"quantity": "the reaction energy, in eV", "methods_and_checks": ["Plane-wave PAW DFT, with waves that fade out about a cutoff of 510 eV and end at 561, the one k-point (¼, ¼, ¼) and 0.01 eV of Gaussian smearing. A learned potential proposed each route, and r²SCAN and HSE06 each relaxed its ends and its elastic band, unless a member's note says otherwise. The other hybrids are single points on HSE06's path, and the other functionals on r²SCAN's. Each member has its own lowest route, so the partner atoms can differ, as well as what the series changes. A route has a start and an end. Each is this route's own local minimum, with the reactants or the products side by side, and their lowest form can lie well under it. Against 10 measured activation energies of H₂'s reaction with dangling bonds and of the H's loss, with zero-point terms, HSE06 was 0.35 eV off on average (16% of their size). That missed our marks, but beat predicting no change between like cases. The others' mean misses were: HISS 0.36 eV (17%), r²SCAN 0.39 eV (18%). At the Si and Ge of a channel, its barriers counted from H₂ in the gas were on average 0.33 eV too low (21%), and its energies to free an H atom 0.48 eV too high (18%). Some of the measured barriers count from H₂ dissolved in the oxide, which could move that first error by 0.1 eV (6%) either way. Those are all in Si, SiGe, SiC or SiO₂, and no other material's, passivant's or step's energy was checked."], "members": [{"member": "HF", "note": "The step is Si–O + HF → Si–F + H–O.", "HSE06": -0.82, "HISS": -0.86, "r²SCAN": -0.86, "r²SCAN+rVV10": -0.82, "RPBE": -0.9}, {"member": "H₂", "note": "The step is Si–O + H₂ → Si–H + H–O.", "HSE06": 0.11, "HISS": 0.12, "r²SCAN": 0.21, "r²SCAN+rVV10": 0.24, "RPBE": 0.02}, {"member": "H₂O", "note": "The step is Si–O + H₂O → Si–OH + H–O. In HSE06 the program warned that an end may lie above its minimum, which would make the barrier from it too low. HSE06's band came to another top than r²SCAN's, with an atom over 0.7 Å away. So their barriers differ by the route as well as by the functional, and the top's vibrations aren't those of HSE06's. An H lies between its bonds at only one of HSE06's and r²SCAN's tops. So r²SCAN's zero-point terms may not suit the hybrids' barriers, and neither the hybrids' rates nor an isotope ratio is given.", "HSE06": -0.23, "HISS": -0.23, "r²SCAN": -0.2, "r²SCAN+rVV10": -0.17, "RPBE": -0.34}, {"member": "NH₃", "note": "The step is Si–O + NH₃ → Si–NH₂ + H–O. In HSE06 and r²SCAN the step between the relaxed ends differs from its name, as Si170–N281 also breaks.", "HSE06": 1.0, "HISS": 1.04, "r²SCAN": 0.98, "r²SCAN+rVV10": 1.01, "RPBE": 0.74}], "agreement": {"margin": 0.05, "all methods": {"on_each_member's_sign": {"agree": 3, "disagree": 0, "too_close_to_tell": 1}, "on_each_pair's_order": {"agree": 6, "disagree": 0}}, "HISS against HSE06": {"on_each_member's_sign": {"agree": 4, "disagree": 0}, "on_each_pair's_order": {"agree": 6, "disagree": 0}, "mean_difference": 0.0025, "mean_absolute_difference_as_percent_of_the_mean_size": 4.2, "mean_absolute_difference_in_changes_between_members_as_percent_of_their_mean_size": 4.3}, "r²SCAN against HSE06": {"on_each_member's_sign": {"agree": 4, "disagree": 0}, "on_each_pair's_order": {"agree": 6, "disagree": 0}, "mean_difference": 0.0175, "mean_absolute_difference_as_percent_of_the_mean_size": 8.8, "mean_absolute_difference_in_changes_between_members_as_percent_of_their_mean_size": 8.1}, "r²SCAN+rVV10 against HSE06": {"on_each_member's_sign": {"agree": 4, "disagree": 0}, "on_each_pair's_order": {"agree": 6, "disagree": 0}, "mean_difference": 0.05, "mean_absolute_difference_as_percent_of_the_mean_size": 9.3, "mean_absolute_difference_in_changes_between_members_as_percent_of_their_mean_size": 7.6}, "RPBE against HSE06": {"on_each_member's_sign": {"agree": 3, "disagree": 0, "too_close_to_tell": 1}, "on_each_pair's_order": {"agree": 6, "disagree": 0}, "mean_difference": -0.135, "mean_absolute_difference_as_percent_of_the_mean_size": 25.0, "mean_absolute_difference_in_changes_between_members_as_percent_of_their_mean_size": 9.7}}}, {"quantity": "the top's height over the separated reactants, with the site neutral, any molecule in the gas and any carrier at the band edge of 4H-SiC, in eV", "methods_and_checks": ["Plane-wave PAW DFT, with waves that fade out about a cutoff of 510 eV and end at 561, the one k-point (¼, ¼, ¼) and 0.01 eV of Gaussian smearing. A learned potential proposed each route, and r²SCAN and HSE06 each relaxed its ends and its elastic band, unless a member's note says otherwise. The other hybrids are single points on HSE06's path, and the other functionals on r²SCAN's. Each member has its own lowest route, so the partner atoms can differ, as well as what the series changes. A route has a start and an end. Each is this route's own local minimum, with the reactants or the products side by side, and their lowest form can lie well under it. Against 10 measured activation energies of H₂'s reaction with dangling bonds and of the H's loss, with zero-point terms, HSE06 was 0.35 eV off on average (16% of their size). That missed our marks, but beat predicting no change between like cases. The others' mean misses were: HISS 0.36 eV (17%), r²SCAN 0.39 eV (18%). At the Si and Ge of a channel, its barriers counted from H₂ in the gas were on average 0.33 eV too low (21%), and its energies to free an H atom 0.48 eV too high (18%). Some of the measured barriers count from H₂ dissolved in the oxide, which could move that first error by 0.1 eV (6%) either way. Those are all in Si, SiGe, SiC or SiO₂, and no other material's, passivant's or step's energy was checked."], "members": [{"member": "HF", "note": "The step is Si–O + HF → Si–F + H–O.", "HSE06": 0.82, "HISS": 0.81, "r²SCAN": 0.56, "r²SCAN+rVV10": 0.37, "RPBE": 1.07}, {"member": "H₂", "note": "The step is Si–O + H₂ → Si–H + H–O.", "HSE06": 2.17, "HISS": 2.3, "r²SCAN": 2.12, "r²SCAN+rVV10": 2.01, "RPBE": 2.29}, {"member": "H₂O", "note": "The step is Si–O + H₂O → Si–OH + H–O. The two functionals' paths differ, so only the values on HSE06's, whose climbed top is the lower, are given here. In HSE06 the program warned that an end may lie above its minimum, which would make the barrier from it too low. HSE06's band came to another top than r²SCAN's, with an atom over 0.7 Å away. So their barriers differ by the route as well as by the functional, and the top's vibrations aren't those of HSE06's. An H lies between its bonds at only one of HSE06's and r²SCAN's tops. So r²SCAN's zero-point terms may not suit the hybrids' barriers, and neither the hybrids' rates nor an isotope ratio is given."}, {"member": "NH₃", "note": "The step is Si–O + NH₃ → Si–NH₂ + H–O. In HSE06 and r²SCAN the step between the relaxed ends differs from its name, as Si170–N281 also breaks.", "HSE06": 1.79, "HISS": 1.84, "r²SCAN": 1.57, "r²SCAN+rVV10": 1.28, "RPBE": 2.19}]}]}